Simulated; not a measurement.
{"formula": "YAuAl", "space_group": "P-6m2", "property": "optical response and colour of a metal", "method": {"name": "r²SCAN", "program": "dft", "known_error": "In our tests on 21 metals, its reflectance near 633 nm missed the measured one by 4 percentage points in the median, but by 19 to 28 in copper, TiN and AuAl₂, and in an earlier test by 38 in VN."}, "notes": ["The spectrum is that of independent particles, without local fields or spin–orbit coupling. The free electrons' damping isn't calculated, but taken as 0.1 eV. The transitions between bands are smeared by 0.1 eV, and their lifetimes, which would smooth peaks and dips, are left out.", "A reflectance is a flat surface's at normal incidence, and the colour is that of its mirror reflection in daylight. They and ε are means over polarisations. The film is free-standing and has that mean ε, and the sunlight is AM1.5G. The sphere is far smaller than the wavelength, and a value for a range is a mean over photon energy. The dip is the lowest clear local minimum from 390 to 750 nm, and its place is only rough.", "r²SCAN puts the filled d bands of Au too high, so any transitions from them begin too low, in a true metal by some tenths of an eV.", "The lowest plasmon is taken as the first energy at which ε₁ rises through zero with an ε₂ under 2, or under 5 if that zero is sharp. The strongest peak of energy loss can lie far higher. Over 8 eV ε₁ often grazes zero, so the plasmon can be many eV wide, and another zero could have counted. Its energy hasn't been tested against measurement."], "caution": "The crystal's structure or ground state is in some doubt; see the notes after the results.", "values": {"unscreened_plasma_energy_of_free_electrons_eV": 3.87, "least_unscreened_plasma_energy_over_polarisations_eV": 3.68, "polarisation_of_plasmon_and_onset": "along c", "lowest_plasmon_eV": 12.72, "interband_onset_eV": null, "reflectance_percent": {"450 nm": 34, "550 nm": 52, "633 nm": 55, "650 nm": 54}, "permittivity_at_633_nm": {"ε1": -3.4, "ε2": 16}, "dip_in_reflectance": {"wavelength_nm": 420, "reflectance_percent": 30}, "interband_ε2": {"0.5 eV": 38, "0.75 eV": 56, "1 eV": 46, "1.25 eV": 18, "1.5 eV": 14, "2 eV": 15, "3 eV": 6.4, "5 eV": 8.2}, "plasmonic_quality_−ε1/ε2_at_633_nm": 0.21, "colour_CIELAB": {"L*": 77, "a*": -3, "b*": 18, "C*": 19}, "sunlight_absorbed_by_an_opaque_piece_percent": 44, "daylight_through_a_10_nm_film_percent": 36, "width_of_hyperbolic_range_eV": 0.0, "absorption_of_a_small_sphere_in_water_um2_per_um3": {"400 to 700 nm": 24, "700 to 1350 nm": 6.9}, "mean_interband_ε2_from_800_to_2500_nm": 36}, "structure": {"cell": {"a": 4.512, "c": 7.201}, "sites": [["Y", "1a", 0, 0, 0], ["Y", "1b", 0, 0, 0.5], ["Au", "2h", "1/3", "2/3", 0.2439], ["Al", "2i", "2/3", "1/3", 0.2755]], "relaxed_in": "r²SCAN", "starting_structure": "a calculated one from the Alexandria database"}, "ground_state": {"method": "r²SCAN", "program": "dft", "energy_above_hull_meV_per_atom": 38, "magnetic_order": "none"}, "notes_on_the_results": {"notes": ["The free electrons' plasma energy is 3.87 eV (3.7 across c and 4.2 along c). The plasmon is given for light polarised along c, where the crystal conducts best. That polarisation's ε₁ first rises through zero at 0.57 eV, but with an ε₂ of 56 that is too damped to count as a plasmon. The lowest zero that is sharp, or has little loss, is the plasmon at 12.72 eV.", "Up to 8 eV, the mean ε₂ of the transitions between bands has local peaks of 58 at 0.8 eV and 12 at 4.3 eV. For light polarised along c, the ε₂ of the transitions between bands is already over 1 at 0.3 eV, the lowest energy that is looked at, so no onset is given. A clear window, in which it stays under 1 just above the plasmon, is looked for only where the plasmon lies under 5 eV.", "Between 0.5 and 5 eV, a small sphere of it in water absorbs with its most prominent peak at 2.61 eV, where its cross-section for each volume is 34 μm² per μm³ and ε is −0.47 + 6.6i for the polarisation that absorbs most. By 5 eV that cross-section has risen further, to 60. The sphere's plasmon needs ε₁ near −3.5 and a small ε₂.", "From 7.26 eV to 7.58 eV, ε₁ is negative for one polarisation and positive for another, and that is the widest of several such stretches. But to count as hyperbolic it has to be larger in size than ε₂ in both, and no such range is 0.05 eV wide. Within that stretch it comes nearest at 7.44 eV, where ε is −2.1 + 2.9i across c and 0.93 + 3.9i along c.", "The remaining notes are on the crystal's structure and ground state.", "The crystal lies 38 meV per atom above another structure of this formula, one from the Materials Project in space group Pnma."]}, "run_times": {"this_property": ["r²SCAN single point with independent-particle optics (6 atoms, 600 k-points, 81 bands, k·p interpolation between the k-points): 77 s on 4 vCPUs (Intel Xeon)."]}}